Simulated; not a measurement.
{"formula": "Y3CoAl3", "space_group": "C2/m", "property": "electric field gradients and quadrupole couplings", "method": {"name": "r²SCAN", "program": "dft", "known_error": "In our tests on 74 crystals, none a known magnet or with a U, 83 quadrupole couplings lay typically 10% from the measured ones, but small ones can be far off, and in four salts with nearly degenerate d orbitals Fe's Mössbauer splittings were mostly 1.6 to 3 times too large."}, "notes": ["The gradients are for atoms at rest. Vzz is the tensor's principal value of largest size. A coupling is the size of eQVzz/h, for the isotope's tabulated quadrupole moment Q (Stone, IAEA, INDC(NDS)-0833, 2021). A site's number counts its element's sites in the structure's order.", "The gradients are those of the magnetic state, whose order, uneven filling of the orbitals or slight distortion can give a site a gradient or an asymmetry that the structure's symmetry forbids. Where it makes a site's atoms differ, the largest is given. An NQR line leaves out the hyperfine field of that order, which would split it.", "The remaining notes are on the crystal's structure and ground state.", "r²SCAN puts the magnetic metals Cr, Fe and Co too low in energy beside many of their compounds, so one that has been made can seem unstable, most of all where that element is among its competing phases.", "A non-collinear magnetic order, of which none was calculated, may be lower.", "r²SCAN can give a metal moments that are too large, or that the real one lacks, and can choose the wrong order."], "caution": "Some of these results are doubtful; see the notes after them.", "values": {"sites": {"Y1": {"Vzz_1e21_V_per_m2": 6.05, "asymmetry": 0.47}, "Y2": {"Vzz_1e21_V_per_m2": 3.47, "asymmetry": 0.19}, "Y3": {"Vzz_1e21_V_per_m2": 2.9, "asymmetry": 0.53}, "Co": {"Vzz_1e21_V_per_m2": 5.76, "asymmetry": 0.23, "isotope": "59Co", "quadrupole_coupling_size_MHz": 58.5, "highest_NQR_line_MHz": 12.5}, "Al1": {"Vzz_1e21_V_per_m2": -2.07, "asymmetry": 0.59, "Vzz_axis": "at 53° to its shortest bond (to Co)", "isotope": "27Al", "quadrupole_coupling_size_MHz": 7.32, "highest_NQR_line_MHz": 2.07}, "Al2": {"Vzz_1e21_V_per_m2": 2.21, "asymmetry": 0.54, "Vzz_axis": "along b", "isotope": "27Al", "quadrupole_coupling_size_MHz": 7.83, "highest_NQR_line_MHz": 2.23}, "Al3": {"Vzz_1e21_V_per_m2": 2.49, "asymmetry": 0.95, "Vzz_axis": "along b", "isotope": "27Al", "quadrupole_coupling_size_MHz": 8.84, "highest_NQR_line_MHz": 2.36}}}, "structure": {"cell": {"a": 11.429, "b": 3.717, "c": 15.281, "beta": 106.77}, "sites": [["Y", "4i", 0.0174, 0, 0.3877], ["Y", "4i", 0.1251, 0, 0.9225], ["Y", "4i", 0.2417, 0, 0.241], ["Co", "4i", 0.2921, 0, 0.6261], ["Al", "4i", 0.3172, 0, 0.4636], ["Al", "4i", 0.4029, 0, 0.923], ["Al", "4i", 0.4774, 0, 0.7702]], "relaxed_in": "r²SCAN", "starting_structure": "a calculated one from the Alexandria database"}, "ground_state": {"method": "r²SCAN", "program": "dft", "energy_above_hull_meV_per_atom": 37, "magnetic_order": "antiferromagnetic"}, "notes_on_the_results": {"notes": ["By Löwdin's projections, Al1's p orbital along the axis of Vzz holds 0.91 electrons, and the two across it 0.78 each on average; Al2's p orbital along the axis of Vzz holds 0.76 electrons, and the two across it 0.84 each on average; Al3's p orbital along the axis of Vzz holds 0.75 electrons, and the two across it 0.89 each on average. These counts move charge from anions to cations, so they compare only between sites with like neighbours, and to about 0.03 electron. In our tests an imbalance of under 0.2 electron followed the gradient poorly.", "At Y1, Y2, Y3 and Co, a coarser mesh of k-points may change the gradient by up to a quarter, or by 0.04 × 10²¹ V/m² where it is small.", "Where the asymmetry is near 1, Vzz's sign and axis say little."]}, "run_times": {"this_property": ["r²SCAN single point with electric field gradients, 2 runs (28 atoms, spin-polarised): 78 s (96 k-points) and 2.4 min (192 k-points) on 16 vCPUs (AMD EPYC).", "r²SCAN single point (28 atoms, 196 k-points, spin-polarised): 2.9 min on 16 vCPUs (AMD EPYC).", "Together these used 1.7 vCPU-hours."]}}